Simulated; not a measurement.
{"formula": "CaMoO3", "space_group": "P2_1/c", "property": "a calculation that gave no result", "of": {"calculation": "magnetocrystalline anisotropy", "settings": {"functional": "r2SCAN", "self-consistent": false}}, "method": {"name": "magnetocrystalline anisotropy, for the crystal as relaxed in r²SCAN+U (U = 2.7 eV on Mo)", "program": "dft"}, "notes": ["The remaining notes are on the crystal's structure and ground state.", "The gap in r²SCAN+U may be too narrow, but a U on Mo or W can also open a gap in a crystal that is really a metal.", "r²SCAN+U can choose the wrong magnetic order, or give one to a crystal that really has none."], "structure": {"cell": {"a": 7.711, "b": 5.466, "c": 5.692, "beta": 89.97}, "sites": [["Ca", "4e", 0.2502, 0.0164, 0.4458], ["Mo", "2a", 0, 0, 0], ["Mo", "2b", 0.5, 0, 0], ["O", "4e", 0.0486, 0.2037, 0.6957], ["O", "4e", 0.2503, 0.5951, 0.5308], ["O", "4e", 0.4482, 0.1933, 0.709]], "relaxed_in": "r²SCAN+U (U = 2.7 eV on Mo)", "starting_structure": "a calculated one from the Alexandria database"}, "ground_state": {"method": "r²SCAN+U", "program": "dft", "energy_above_hull_meV_per_atom": 0, "magnetic_order": "antiferromagnetic"}, "notes_on_the_results": {"notes": ["The anisotropy is not settled, since second variation couldn't be solved, and self-consistent runs alone aren't made for an order of so low a symmetry. The finest k-mesh has 64 points, with a smearing of 0.05 eV.", "The remaining notes are on the crystal's structure and ground state.", "The crystal's structure is within 0.1 Å of space group Pnma."]}, "run_times": {"this_calculation": ["r²SCAN single point with force-theorem magnetic anisotropy, stopped by an error (20 atoms, 48 k-points, spin-polarised): 42 s on 16 vCPUs (AMD EPYC).", "r²SCAN single point, 2 runs (20 atoms, spin-polarised): 17 s (48 k-points) and 28 s (64 k-points) on 16 vCPUs (AMD EPYC).", "pymatgen, Ewald sums of magnetic dipoles: 1 s on 4 vCPUs (AMD EPYC).", "Together these used 23 vCPU-minutes."]}}